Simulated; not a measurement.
{"formula": "Ba2IrPtN", "space_group": "P4/mmm", "property": "relaxed structure and formation energy", "method": {"name": "r²SCAN+rVV10", "program": "our DFT code"}, "notes": ["A learned potential took the relaxation's first steps, and DFT finished it. No distortion of lower symmetry was looked for, except any that an order of spins or orbitals brings, so the crystal may be unstable against one.", "The hull is built from a list of measured and predicted phases of these elements, in the same method. Most of those were relaxed by a learned potential and then loosely by DFT, which in a few left the potential's cell as it was.", "In our tests the cohesive energies of 22 transition metals missed by 0.4 eV per atom on average, and a compound carries its elements' errors in proportion.", "The states at the Fermi level are averaged over about 0.1 eV.", "The formation energy is relative to bcc Ba, fcc Ir, fcc Pt and N₂ molecules.", "Our list of phases has no other structure of this formula, so none was compared."], "values": {"formation_energy_eV_per_atom": -0.692, "energy_above_hull_meV_per_atom": 76, "cohesive_energy_eV_per_atom": 5.29, "band_gap_eV": 0.0, "states_at_fermi_level_per_eV_per_atom": 0.2, "unenhanced_sommerfeld_coefficient_mJ_per_K2_per_mol_of_atoms": 0.48, "density_g_per_cm3": 9.34, "volume_Å3_per_atom": 24.04, "magnetic_order": "none", "formation_energy_with_spin_orbit_eV_per_atom": -0.648, "band_gap_with_spin_orbit_eV": 0.0, "states_at_fermi_level_with_spin_orbit_per_eV_per_atom": 0.22, "dimensions_of_bonding": 3, "is_polar": false, "nearest_neighbours_Å": {"Ir–N": 1.86, "Ba–N": 2.84, "Ba–Pt": 3.4}, "neighbours": {"Ba": "2 N at 2.84 Å (180° apart), 4 Ir at 3.40 Å and 4 Pt at 3.40 Å", "Ir": "2 N at 1.86 Å (180° apart) and 8 Ba at 3.40 Å", "Pt": "8 Ba at 3.40 Å", "N": "2 Ir at 1.86 Å (180° apart) and 4 Ba at 2.84 Å [NIr₂Ba₄ octahedron]"}, "shortest_distances_of_other_pairs_Å": {"Ba–Ba": 3.72, "Ir–Ir": 3.72, "Pt–Pt": 3.72}, "lowest_mixture_of_other_formulas": [{"formula": "BaIrN", "space_group": "P4/mmm", "share_of_atoms": 0.6, "formation_energy_eV_per_atom": -0.712, "structure_is_from": "our own calculations"}, {"formula": "BaPt", "space_group": "P6_3/mmc", "share_of_atoms": 0.4, "formation_energy_eV_per_atom": -0.852, "structure_is_from": "the Materials Project"}], "energy_above_that_mixture_meV_per_atom": 76}, "structure": {"cell": {"a": 5.681, "c": 3.725}, "sites": [["Ba", "2e", 0, 0.5, 0.5], ["Ir", "1a", 0, 0, 0], ["Pt", "1c", 0.5, 0.5, 0], ["N", "1b", 0, 0, 0.5]], "relaxed_in": "r²SCAN+rVV10", "before_relaxation": {"source": "a calculated one from the Alexandria database", "space_group": "P4/mmm", "cell": {"a": 5.794, "c": 3.769}, "sites": [["Ba", "2e", 0, 0.5, 0.5], ["Ir", "1a", 0, 0, 0], ["Pt", "1c", 0.5, 0.5, 0], ["N", "1b", 0, 0, 0.5]]}}, "notes_on_the_results": {"notes": ["The values with spin–orbit coupling rest on a further run, with no atom moved. All the others leave it out. In our tests on six compounds, our DFT code and VASP differed by 0.01 eV per atom on average in the coupling's effect on the formation energy. The coupling's change in the states at the Fermi level is only rough, above all near a band's edge, since its tetrahedra aren't corrected for the bands' curvature.", "Spin–orbit coupling's change in the crystal's energy is from a second pair of runs, with it and without it, on a k-mesh about twice as fine as usual for those. On the usual one, the run without it missed the ground state's energy by 16 meV per atom, and on the finer one by 3. The coupling's change in the formation energy differs by 15 meV per atom between the two meshes, and no finer one was tried. Its other changes are from the first pair.", "No lower state came from starting with parallel spins. The first, coarse run had moments, which died in the relaxation."], "on_the_method": {"known_error": "On compounds with a large volume per atom in our tests, it missed measured formation enthalpies by 0.06 eV per atom and volumes by 1.7% on average. Its competing phases and elements may have used any of our builds. Put on one zero, their energies agreed within 0.13 meV per atom in nine of ten, but about one magnetic run in fifty ended in another state."}}, "run_times": {"relaxation_and_ground_state": ["The learned potential PET-MAD, first guess at the structure, which DFT may not use (5 atoms): 9 s on 4 vCPUs (AMD EPYC).", "Our DFT code, r²SCAN+rVV10 single point, 5 runs (5 atoms): from 6 s (252 k-points, light settings) to 11 s (252 k-points, spin-polarised, light settings) on 4 vCPUs (AMD EPYC), summing to 44 s.", "Our DFT code, r²SCAN+rVV10 relaxation, 2 runs (5 atoms, 300 k-points, spin-polarised, 5 steps): 9 to 11 s each on 16 vCPUs (AMD EPYC).", "Our DFT code, r²SCAN+rVV10 single point with band energies (5 atoms, 350 k-points, bands at 188 k-points): 15 s on 4 vCPUs (AMD EPYC).", "Our DFT code, r²SCAN+rVV10 single point with density of states (5 atoms, 200 k-points, 1,600-point k-mesh for the density of states): 15 s on 4 vCPUs (AMD EPYC).", "Our DFT code, r²SCAN+rVV10+SOC single point with density of states (5 atoms, 200 k-points, 1,600-point k-mesh for the density of states): 15 s on 16 vCPUs (AMD EPYC).", "Our DFT code, r²SCAN+rVV10 single point with density of states (5 atoms, 1,458 k-points): 42 s on 4 vCPUs (Intel Xeon).", "Our DFT code, r²SCAN+rVV10+SOC single point with density of states (5 atoms, 1,458 k-points): 3.2 min on 4 vCPUs (Intel Xeon).", "Together these used 30 vCPU-minutes."]}}